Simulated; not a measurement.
{"formula": "Sc2Si2O7", "space_group": "C2/m", "property": "point defect", "of": {"defect": "F on O's site", "site": ["O", "8j", 0.2359, 0.1575, 0.2131]}, "method": {"name": "HSE06 supercell at one k-point, with the atoms held where r²SCAN left them after a search in PBEsol, and corrected for its size", "program": "VASP 6.6.1, with our DFT code for the band gap and the permittivities, and pydefect 0.10.1 for the correction", "known_error": "Twenty donors' levels were 0.13 eV from measured ones on average, but the eight deeper than 0.1 eV were 0.3 off and the worst 1.2."}, "notes": ["Only the nearest neighbours are listed, so longer bonds may be left out.", "The remaining notes are on the crystal's structure and ground state.", "The gap in r²SCAN is typically 20 to 30% too narrow, by our tests."], "caution": "Some of these results are doubtful; see the notes after them.", "values": {"host_band_gap_eV": 6.39, "stable_charges": null, "transition_levels": [{"charges": "+1/-1", "above_valence_band_eV": null, "below_conduction_band_eV": null}]}, "structure": {"cell": {"a": 6.514, "b": 8.5, "c": 4.688, "beta": 102.81}, "sites": [["Sc", "4g", 0, 0.3097, 0], ["Si", "4i", 0.2239, 0, 0.408], ["O", "2c", 0, 0, 0.5], ["O", "4i", 0.3939, 0, 0.7204], ["O", "8j", 0.2359, 0.1575, 0.2131]], "relaxed_in": "r²SCAN", "starting_structure": "a measured one from the Crystallography Open Database"}, "ground_state": {"method": "r²SCAN", "program": "our DFT code", "energy_above_hull_meV_per_atom": 0, "magnetic_order": "none"}, "notes_on_the_results": {"notes": ["Charges from +1 to −1 were calculated, in a supercell of 88 atoms whose images lie 10.2 Å apart. There, at one mean-value k-point, away from Γ, VASP relaxed eleven defect structures with PBEsol, and then, with r²SCAN, the best at each charge that the defect held. A relaxation stops, often at its first step in the second functional, once it is predicted to gain under 4 meV more in the first or 8 meV in the second, and that gain is counted. One that runs out of steps may have up to 50 meV left. The size correction (after Kumagai and Oba) uses a static permittivity of 8.6 to 11.3 by axis. Of three sites it is on the one that is lowest at a charge of +1, by 0.09 and 0.33 eV in PBEsol. Its other charges were started only there, and on another site its levels may differ.", "VASP then ran HSE06 on three of the defect's structures and on the perfect cell, with the atoms held. Those are the states that were stable in r²SCAN or might become so, and the hybrid hasn't tested any other charge. The valence-band top is the perfect cell's highest level, moved by r²SCAN's step from its k-point to the true top, and the gap of 6.4 eV is HSE06's by our DFT code.", "As the Fermi level rises through the gap, the defect's charge seems to go from +1 to −1. (+1/−1) isn't settled: at a charge of 0, the study in r²SCAN, with self-interaction taken out, traps its electron, and the hybrid binds it less than that study does, and by under 0.6 eV if at all, on a structure from that study. Whatever that state's energy, the charges +1 and −1 cross 5.36 eV above the valence-band top and 1.02 eV below the conduction-band bottom, so the donor level is at least that deep. The charge of −1 may not be stable at all, since the state at a charge of 0 may lie lower.", "Counting from the valence-band top, the study from r²SCAN's energies, in the same gap, has (+1/0) at 5.15 eV; (0/−1) unsettled at 5.31 eV. That study's energy at a charge of 0 isn't plain r²SCAN's, whose self-interaction tends to spread a carrier. The trapped electron's energy is taken from its orbital, as calculated in the same structure without that carrier.", "At a charge of +1, it has 1 Si at 1.69 Å and 2 Sc at 2.27 to 2.48 Å, where O had 1 Si at 1.63 Å and 2 Sc at 2.09 to 2.19 Å. At a charge of −1, it has 2 Sc at 2.01 to 2.19 Å and 1 O at 2.44 Å, where O had 1 Si at 1.63 Å, 2 Sc at 2.09 to 2.19 Å and 1 O at 2.58 Å (of which 1 Si is now 2.63 Å away), and lies 1.1 Å off the site, and one O atom has moved 0.9 Å away from the defect's site.", "With self-interaction taken out, the study in r²SCAN traps an electron 1.23 eV from the conduction-band bottom, at a charge of 0. Methods can differ by half an eV or more on such a carrier, even on one structure.", "These further numbers aren't settled. A state at a charge of 0 isn't counted, since a carrier is bound less than in r²SCAN with its self-interaction taken out. If it is counted, then by HSE06's own states, at +1, 0 and −1, the metastable (+1/0) lies 0.37 eV below the conduction-band bottom.", "HSE06 often makes so wide a gap too narrow, by a few tenths of an eV or, in the widest, by over 2 eV, so levels may lie further from one edge or both than is given, and one just inside the true gap may be missed."]}, "run_times": {"this_property": ["Our DFT code, r²SCAN single point (11 atoms, 80 k-points): 6 s on 4 vCPUs (AMD EPYC).", "Our DFT code, HSE06 single point with band energies (11 atoms, 48 k-points, bands at 2 k-points): 16 s on 16 vCPUs (AMD EPYC).", "Our DFT code, r²SCAN single point with band energies (11 atoms, 144 k-points, bands at 4 k-points): 8 s on 4 vCPUs (AMD EPYC).", "Our DFT code, r²SCAN DFPT Γ-point phonons, permittivity and Born charges with their ground state (11 atoms, 80 k-points, further k-points of its own for the field's response): 67 s on 16 vCPUs (Intel Xeon).", "pydefect, finite-size charge corrections, 18 runs: 2 to 4 s each on 4 vCPUs (AMD EPYC), summing to 50 s.", "Its runs, timed or not, include those on the perfect crystal, and the semilocal search for the defect's structures."]}}